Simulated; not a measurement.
{"formula": "Zr5FeSn3", "space_group": "P6_3/mcm", "property": "plasma frequency and Fermi velocity", "method": {"name": "r²SCAN", "program": "The DFT code and BoltzTraP2 26.3.1", "known_error": "In our tests on 28 metals, its plasma frequencies missed the measured ones by 13% in the median and were mostly too high, most of all in the magnets Fe and FeSn, at 1.7 and 2.6 times the measured."}, "notes": ["BoltzTraP2 interpolated the bands from 768 irreducible k-points. The sums over the Fermi surface are at 300 K, without spin–orbit coupling. The plasma frequency is Drude's, unscreened. All electrons are taken to have one mean free path λ, which isn't calculated. Correlations that make electrons heavier are left out.", "These are the figures of the magnetic order that is given, and can change much with that order.", "The remaining notes are on the crystal's structure and ground state.", "r²SCAN puts the magnetic metals Cr, Fe and Co too low in energy beside many of their compounds, so one that has been made can seem unstable, most of all where that element is among its competing phases.", "r²SCAN can give a metal moments that are too large, or that the real one lacks, and can choose the wrong order."], "values": {"plasma_frequency_eV": 2.66, "rms_fermi_velocity_1e5_m_per_s": 3.16, "resistivity_times_mean_free_path_1e-16_ohm_m2": 23.9, "lowest_plasma_frequency_eV": 1.82, "highest_plasma_frequency_eV": 3.81, "resistivity_times_mean_free_path_along_best_axis_1e-16_ohm_m2": 12.5, "resistivity_times_mean_free_path_along_worst_axis_1e-16_ohm_m2": 43.7, "spin_polarisation_of_current_percent": -8}, "structure": {"cell": {"a": 8.67, "c": 5.869}, "sites": [["Zr", "4d", "1/3", "2/3", 0], ["Zr", "6g", 0.2582, 0, 0.25], ["Fe", "2b", 0, 0, 0], ["Sn", "6g", 0.6122, 0, 0.25]], "relaxed_in": "r²SCAN", "starting_structure": "a guess, made by putting other elements into a known structure and scaling its cell"}, "ground_state": {"method": "r²SCAN", "program": "dft", "energy_above_hull_meV_per_atom": 26, "magnetic_order": "ferromagnetic"}, "notes_on_the_results": {"notes": ["The plasma frequency is 1.82 eV in the ab plane and 3.81 along c, with a root mean square of 2.66.", "The resistivity times λ is 43.7 × 10⁻¹⁶ Ω m² in the ab plane and 12.5 along c, with a harmonic mean of 23.9.", "The mean plasma frequency is 1.80 eV for the majority spin and 1.96 eV for the minority spin, which add in squares. In these sums the two spins have 0.28 and 0.29 states per eV and atom, with root-mean-square velocities of 3.05 and 3.26 × 10⁵ m/s. With one relaxation time, the current's spin polarisation is 8%, in favour of the minority spin."]}, "run_times": {"this_property": ["r²SCAN single point with band energies, 10 runs (18 atoms, 432 k-points, spin-polarised): from 32 s (bands at 30 k-points) to 4.7 min (bands at 320 k-points) on 16 vCPUs, summing to 26 min.", "BoltzTraP2, band interpolation and Boltzmann transport, 5 runs (18 atoms, 19 bands): from 4 s (30 irreducible k-points) to 15 s (768 irreducible k-points) on 4 vCPUs (AMD EPYC), summing to 35 s.", "Together these used 7.0 vCPU-hours."]}}